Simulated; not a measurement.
{"formula": "KClF4", "space_group": "I4/mcm", "property": "relaxed structure and formation energy", "method": {"name": "r²SCAN", "program": "dft", "known_error": "On oxides and halides in our tests, it missed measured formation enthalpies by 0.07 eV per atom and volumes by 1% on average. Its competing phases and elements may have used any of our builds. Put on one zero, their energies agreed within 0.13 meV per atom in nine of ten, but about one magnetic run in fifty ended in another state."}, "notes": ["A learned potential took the relaxation's first steps, and DFT finished it. No distortion of lower symmetry was looked for, except any that an order of spins or orbitals brings, so the crystal may be unstable against one.", "The hull is built from a list of measured and predicted phases of these elements, in the same method. Most of those were relaxed by a learned potential and then loosely by DFT, which in a few left the potential's cell as it was.", "The formation energy is relative to bcc K, Cl₂ molecules and F₂ molecules.", "Our list of phases has no other structure of this formula, so none was compared.", "The gap of a halide in r²SCAN is typically 25 to 35% too narrow, by our tests."], "values": {"formation_energy_eV_per_atom": -1.546, "energy_above_hull_meV_per_atom": 0, "cohesive_energy_eV_per_atom": 2.49, "band_gap_eV": 4.01, "gap_is_direct": false, "least_direct_gap_eV": 4.06, "density_g_per_cm3": 2.5, "volume_Å3_per_atom": 16.66, "magnetic_order": "none", "dimensions_of_bonding": 3, "is_polar": false, "nearest_neighbours_Å": {"Cl–F": 1.82, "K–F": 2.72}, "neighbours": {"K": "8 F at 2.72 Å [KF₈ square antiprism]", "Cl": "4 F at 1.82 Å", "F": "1 Cl at 1.82 Å and 2 K at 2.72 Å"}, "lowest_mixture_of_other_formulas": [{"formula": "KClF6", "space_group": "R-3", "share_of_atoms": 0.667, "formation_energy_eV_per_atom": -1.269, "structure_is_from": "Alexandria"}, {"formula": "KClF2", "space_group": "R-3m", "share_of_atoms": 0.333, "formation_energy_eV_per_atom": -1.81, "structure_is_from": "OQMD"}], "energy_above_that_mixture_meV_per_atom": -97}, "structure": {"cell": {"a": 6.096, "c": 10.756}, "sites": [["K", "4a", 0, 0, 0.25], ["Cl", "4d", 0, 0.5, 0], ["F", "16l", 0.1493, 0.6493, 0.1192]], "relaxed_in": "r²SCAN", "before_relaxation": {"source": "a calculated one, made by putting other elements into a structure from the Materials Project or the Crystallography Open Database and relaxing it with the learned potential PET-OMat", "space_group": "I4/mcm", "cell": {"a": 6.164, "c": 11.156}, "sites": [["K", "4a", 0, 0, 0.25], ["Cl", "4d", 0, 0.5, 0], ["F", "16l", 0.149, 0.649, 0.1164]]}}, "notes_on_the_results": {"notes": ["The relaxed crystal is itself among the listed phases, one built by analogy with a form of KBrF₄.", "No moments survive from a start with parallel spins.", "The band gap is indirect, from a point near k = (0.3, 0, 0) to the zone-boundary point k = (0, 0, 1). The least direct gap lies at the zone-boundary point k = (0, 0, 1). Here k is in the reciprocal axes of the conventional cell."]}, "run_times": {"relaxation_and_ground_state": ["The learned potential PET-MAD, first guess at the structure, which DFT may not use (12 atoms): 10 s on 4 vCPUs (Intel Xeon).", "r²SCAN single point, 2 runs (12 atoms): 13 s (75 k-points, spin-polarised) and 13 s (200 k-points) on 4 vCPUs (Intel Xeon).", "r²SCAN relaxation (12 atoms, 75 k-points, 6 steps): 20 s on 4 vCPUs (Intel Xeon).", "r²SCAN single point with band energies, 3 runs (12 atoms, 75 k-points): from 12 s (bands at 11 k-points) to 17 s (bands at 50 k-points) on 4 vCPUs (Intel Xeon), summing to 42 s.", "Together these used 6.5 vCPU-minutes."]}}